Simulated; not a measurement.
{"formula": "YPdCu", "space_group": "Cmcm", "property": "electric field gradients and quadrupole couplings", "method": {"name": "r²SCAN", "program": "our DFT code", "known_error": "In our tests on 74 crystals, 83 quadrupole couplings of various elements lay typically 10% from the measured ones, and within 25% four times in five, though small ones can be far off."}, "notes": ["The gradients are for atoms at rest. Vzz is the tensor's principal value of largest size. A coupling is the size of eQVzz/h, for the isotope's tabulated quadrupole moment Q (Stone, IAEA, INDC(NDS)-0833, 2021).", "The gradient at Pd is what is left of large parts that cancel. In our repeats of gradients over 0.3 × 10²¹ V/m² that passed our other checks, our DFT code's and VASP's sizes differed by over a quarter at 3 of 36 sites of Pd and 12 of 55 of Pt."], "caution": "Some of these results are doubtful; see the notes after them.", "values": {"sites": {"Y": {"Vzz_1e21_V_per_m2": -3.81, "asymmetry": 0.92}, "Pd": {"Vzz_1e21_V_per_m2": 7.41, "asymmetry": 0.61, "isotope": "105Pd", "quadrupole_coupling_size_MHz": 118, "highest_NQR_line_MHz": 33.3}, "Cu": {"Vzz_1e21_V_per_m2": 5.35, "asymmetry": 0.24, "Vzz_axis": "at 85° to its shortest bond (to Pd)", "isotope": "63Cu", "quadrupole_coupling_size_MHz": 28.4, "highest_NQR_line_MHz": 14.4}}}, "structure": {"cell": {"a": 4.213, "b": 9.686, "c": 5.475}, "sites": [["Y", "4c", 0, 0.2971, 0.25], ["Pd", "4c", 0, 0.5915, 0.25], ["Cu", "4a", 0, 0, 0]], "relaxed_in": "r²SCAN", "starting_structure": "a calculated one from the Alexandria database"}, "ground_state": {"method": "r²SCAN", "program": "our DFT code", "energy_above_hull_meV_per_atom": 48, "magnetic_order": "none"}, "notes_on_the_results": {"notes": ["By Löwdin's projections, Cu's d orbitals hold 9.76 electrons, and dxy + dx²−y² − (dxz + dyz)/2 − dz² is −0.01, with z along the axis of Vzz. These counts move charge from anions to cations, so they compare only between sites with like neighbours, and to about 0.03 electron. A positive imbalance makes Vzz more positive, but uneven p orbitals, which aren't counted, often outweigh it.", "At Y and Pd, a coarser mesh of k-points may change the gradient by up to a quarter, or by 0.04 × 10²¹ V/m² where it is small.", "Where the asymmetry is near 1, Vzz's sign and axis say little."]}, "run_times": {"this_property": ["Our DFT code, r²SCAN single point with electric field gradients (6 atoms, 3,960 k-points): 21 s on 16 vCPUs (AMD EPYC).", "Our DFT code, r²SCAN single point with electric field gradients (6 atoms, 1,620 k-points): 33 s on 4 vCPUs (AMD EPYC).", "Our DFT code, r²SCAN single point (6 atoms, 750 k-points): 30 s on 4 vCPUs (AMD EPYC).", "Together these used 9.8 vCPU-minutes."]}}